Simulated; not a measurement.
{"material": "amorphous Al₀.₉Hf₀.₁O₁.₅₅ on monolayer WS₂", "family": "amorphous insulators on monolayer channels", "design": {"channel": "WS2", "host": "Al", "guest": "Hf", "share": 0.1, "nitrogen": 0}, "what": "one periodic stack of amorphous Al₀.₉Hf₀.₁O₁.₅₅ and monolayer WS₂, with two interfaces", "formula": "Al46Hf5W12H8O83S24", "method": "A stack is periodic, with one perfect trigonal prismatic sheet of 12 formula units between the two faces of a film of the insulator. The film was melted and quenched alone by the learned potential PET-MAD, with every mass set to 25 u, and four hydrogens on each face, which extra anions balance (two H₂O in an oxide). Restraints kept it within 21 Å, the anions apart, and each hydrogen on an anion near its face. That potential, with D3's dispersion, laid the sheet on the film and set the stack's height. Then r²SCAN+rVV10 relaxed its atoms for up to about eight steps at Γ, and r²SCAN at one other k-point lined up the sheet and the film's middle by the potentials at their atoms. The insulator's edges are medians over 6 cells of the glass alone, which PET-MAD quenched and r²SCAN relaxed. They are from PBE0 with 1/ε∞ of exact exchange, in one snapshot of PET-MAD's zero-point and 300 K vibrations. The sheet is cut from the 2H crystal, as r²SCAN+rVV10 relaxes that. Its edges are the free sheet's in HSE06, each moved as spin–orbit coupling moves r²SCAN's. The code is our DFT code, but for the crystal, the spin–orbit shifts and the glass's ε∞, which are VASP's.", "check_against_measurements": {"summary": "This method failed its check, against 20 barriers for holes by photoemission on MoS₂ and WS₂ of one or more layers. A change of insulator was 1.31 eV off (root mean square), where 0.5 was allowed and predicting no change gives 1.28. The values were 1.0 eV off, and the worst, one each of TiO₂ and ZnO, 2.5 eV. Three changes of channel on silica were 0.95 eV off, against 0.57. Six conduction edges by internal photoemission were from 0.4 eV too low to 1.4 eV too high. These figures are from before hydrogen was tethered to the anions in the melt. The channel's gap, which the barrier for electrons subtracts, is unchecked, as are the density, the permittivity and the bonds.", "properties": {}}, "caveats": ["The barriers rest on the dipoles of the film's faces, which the potential and the assumed amount of hydrogen set, and the standard errors leave that out. The potential feels no long-range field, and nothing keeps a film unpolarised. So a stack's barriers are for the film's middle, between faces whose own can differ by 2 eV. An insulator that is grown on a sheet may meet it quite differently, and its screening of the sheet's gap isn't included.", "A stack has a gap if r²SCAN gives it over 0.3 eV at its one k-point. The others are averaged in, and the mean is unsound if they are the majority.", "By our own rule, a cell is partly crystallised if its cations' strongest Bragg peak is over half a perfect crystal's. Glassy ones have 0.15 to 0.4 of it, and some lie between.", "The hybrid's gaps of these glasses can miss those of real films by about 2 eV either way. Silica's is 9.9 eV against a measured 8.9 (Afanas'ev and Stesmans, 2000).", "The quick quench leaves defects in some films, such as molecules of water, or silicon with under four anions."], "against_photoemission": "This very pair wasn't compared. In the check's Al₂O₃ on monolayer WS₂, the barrier for holes is 0.32 eV above one group's measured value. This design may miss by another amount.", "this_stack": {"electron_barrier_ev": 2.378, "hole_barrier_ev": 2.639, "r2scan_gap_at_one_k_point_ev": 2.445}, "mean_of_all_stacks": {"electron_barrier_ev": 1.813, "hole_barrier_ev": 3.204, "percent_with_a_gap": 100.0}, "partly_crystallised": false, "strongest_bragg_peak_of_the_cations": 0.184, "closest_pair_across_without_hydrogen": {"atoms": "S–O", "angstrom": 3.04}, "hydrogens_on_no_anion": 0, "oxygens_with_two_or_more_hydrogens": 0, "quench_ps": 14.4, "structure_from_learned_potential": {"lattice_angstrom": [[10.97, 0.0, 0.0], [-5.485, 9.5, 0.0], [0.0, 0.0, 24.683]], "sites_fractional": [["W", 0.1651, 0.6442, 0.0551], ["S", 0.8305, 0.3088, 0.9922], ["S", 0.8326, 0.3109, 0.1191], ["W", 0.3317, 0.9771, 0.0566], ["S", 0.9983, 0.6437, 0.992], ["S", 0.9981, 0.643, 0.1182], ["W", 0.1645, 0.1431, 0.0562], ["S", 0.8307, 0.8097, 0.9929], ["S", 0.8331, 0.8108, 0.1198], ["W", 0.3315, 0.4746, 0.0566], ["S", 0.9978, 0.142, 0.9924], ["S", 0.9976, 0.1432, 0.119], ["W", 0.4982, 0.8114, 0.0575], ["S", 0.1655, 0.4761, 0.9926], ["S", 0.1637, 0.4754, 0.117], ["W", 0.4979, 0.3099, 0.0563], ["S", 0.1651, 0.9769, 0.9929], ["S", 0.1636, 0.9763, 0.1195], ["W", 0.6663, 0.6435, 0.0571], ["S", 0.3312, 0.3094, 0.9929], ["S", 0.3307, 0.3088, 0.1199], ["W", 0.8311, 0.9764, 0.0562], ["S", 0.4981, 0.6431, 0.9958], ["S", 0.4984, 0.6434, 0.1202], ["W", 0.6644, 0.1436, 0.0565], ["S", 0.3335, 0.8112, 0.9931], ["S", 0.3293, 0.8092, 0.1197], ["W", 0.8312, 0.476, 0.0555], ["S", 0.4979, 0.1433, 0.9931], ["S", 0.4981, 0.1442, 0.1199], ["W", 0.9982, 0.8101, 0.0559], ["S", 0.6641, 0.4775, 0.9928], ["S", 0.666, 0.4766, 0.1196], ["W", 0.9964, 0.3079, 0.0553], ["S", 0.6639, 0.9763, 0.9933], ["S", 0.6657, 0.9781, 0.1202], ["O", 0.0776, 0.2664, 0.5956], ["O", 0.8041, 0.8053, 0.5914], ["O", 0.7736, 0.7113, 0.8499], ["Al", 0.386, 0.4207, 0.7002], ["Al", 0.5869, 0.6939, 0.4948], ["O", 0.5144, 0.0718, 0.2486], ["Al", 0.8867, 0.8558, 0.6542], ["O", 0.2827, 0.4877, 0.5424], ["O", 0.2136, 0.7571, 0.5208], ["Al", 0.4371, 0.8973, 0.6757], ["O", 0.0567, 0.3448, 0.4108], ["Al", 0.5621, 0.7554, 0.7244], ["O", 0.4593, 0.4453, 0.8463], ["O", 0.4837, 0.2495, 0.3777], ["Al", 0.3226, 0.3991, 0.3291], ["O", 0.9799, 0.0442, 0.6473], ["O", 0.954, 0.7992, 0.3498], ["Hf", 0.0512, 0.6759, 0.7003], ["O", 0.9108, 0.6319, 0.7609], ["O", 0.0321, 0.8402, 0.674], ["O", 0.1715, 0.0724, 0.3998], ["O", 0.8042, 0.497, 0.548], ["Al", 0.1156, 0.5004, 0.3642], ["O", 0.2212, 0.5972, 0.4246], ["O", 0.1473, 0.662, 0.331], ["Al", 0.6236, 0.9358, 0.4058], ["Al", 0.5613, 0.2825, 0.7022], ["Al", 0.6084, 0.1991, 0.3972], ["Al", 0.0446, 0.4069, 0.607], ["O", 0.534, 0.698, 0.5624], ["O", 0.9249, 0.5569, 0.6468], ["Al", 0.0724, 0.8824, 0.3996], ["O", 0.7935, 0.1434, 0.5297], ["Al", 0.0663, 0.3854, 0.269], ["O", 0.7524, 0.737, 0.2845], ["O", 0.9085, 0.1433, 0.7362], ["Al", 0.4575, 0.1614, 0.6114], ["O", 0.7027, 0.1636, 0.3468], ["O", 0.6917, 0.8376, 0.3647], ["Al", 0.1669, 0.7062, 0.4533], ["O", 0.7107, 0.2787, 0.733], ["O", 0.1988, 0.2481, 0.4996], ["O", 0.5277, 0.3725, 0.4743], ["O", 0.0129, 0.7267, 0.2387], ["O", 0.0241, 0.7933, 0.5579], ["O", 0.6162, 0.7449, 0.7898], ["O", 0.1084, 0.1819, 0.82], ["Al", 0.1322, 0.6842, 0.2604], ["Al", 0.5782, 0.6158, 0.8414], ["O", 0.6458, 0.8679, 0.4721], ["Al", 0.0612, 0.1505, 0.7047], ["O", 0.2723, 0.0517, 0.5007], ["Al", 0.0032, 0.6225, 0.5385], ["Al", 0.7926, 0.4148, 0.6106], ["O", 0.1465, 0.0617, 0.7299], ["O", 0.4626, 0.5677, 0.4513], ["Al", 0.9368, 0.1681, 0.8092], ["Al", 0.6693, 0.6656, 0.3471], ["Hf", 0.2436, 0.4357, 0.4588], ["Al", 0.5913, 0.0292, 0.3006], ["O", 0.3149, 0.8022, 0.2606], ["Al", 0.7334, 0.8547, 0.8428], ["O", 0.7394, 0.0027, 0.6219], ["O", 0.1896, 0.5426, 0.6454], ["O", 0.7043, 0.7777, 0.6818], ["Hf", 0.733, 0.1205, 0.6848], ["O", 0.4851, 0.903, 0.3529], ["O", 0.8623, 0.2938, 0.6331], ["Al", 0.4989, 0.435, 0.4084], ["O", 0.6643, 0.3707, 0.8264], ["Al", 0.6483, 0.8111, 0.614], ["O", 0.565, 0.0538, 0.4434], ["O", 0.9279, 0.3154, 0.8256], ["Al", 0.9359, 0.7916, 0.2794], ["O", 0.3089, 0.3518, 0.3993], ["O", 0.5001, 0.5158, 0.3373], ["O", 0.2658, 0.8494, 0.7001], ["Al", 0.4824, 0.3257, 0.8095], ["O", 0.9377, 0.1085, 0.3275], ["O", 0.3528, 0.1555, 0.8129], ["Al", 0.2582, 0.3249, 0.5715], ["O", 0.9597, 0.3755, 0.3243], ["O", 0.2943, 0.9939, 0.3197], ["Hf", 0.8659, 0.4243, 0.7874], ["O", 0.7288, 0.314, 0.4488], ["O", 0.2524, 0.2249, 0.3029], ["Hf", 0.7586, 0.5115, 0.468], ["O", 0.1956, 0.3307, 0.7143], ["O", 0.085, 0.523, 0.2264], ["O", 0.6956, 0.9674, 0.2667], ["Al", 0.2224, 0.9901, 0.6784], ["O", 0.2103, 0.8413, 0.408], ["Al", 0.9017, 0.2198, 0.3693], ["O", 0.07, 0.257, 0.2329], ["O", 0.5758, 0.9275, 0.7235], ["Al", 0.072, 0.1381, 0.2777], ["Al", 0.2056, 0.4997, 0.7134], ["O", 0.8285, 0.0261, 0.8463], ["Al", 0.4238, 0.2233, 0.5133], ["O", 0.5084, 0.3908, 0.7389], ["Al", 0.2985, 0.8442, 0.3419], ["O", 0.6909, 0.5568, 0.3984], ["O", 0.0655, 0.8913, 0.8242], ["O", 0.5785, 0.7508, 0.8849], ["Al", 0.3683, 0.5994, 0.6006], ["O", 0.4616, 0.7634, 0.6441], ["O", 0.0292, 0.4847, 0.5515], ["O", 0.8131, 0.0845, 0.4196], ["O", 0.5416, 0.1734, 0.5437], ["O", 0.2187, 0.4685, 0.3128], ["Al", 0.141, 0.081, 0.4697], ["O", 0.9289, 0.0141, 0.5283], ["Al", 0.8967, 0.8287, 0.5271], ["Al", 0.3088, 0.139, 0.3515], ["O", 0.3748, 0.4516, 0.6313], ["Al", 0.8127, 0.9265, 0.3064], ["O", 0.5433, 0.0712, 0.6505], ["O", 0.6211, 0.336, 0.6362], ["O", 0.3863, 0.1615, 0.6815], ["O", 0.9768, 0.6184, 0.4646], ["O", 0.0042, 0.8993, 0.464], ["O", 0.7447, 0.6855, 0.4961], ["Al", 0.6642, 0.1698, 0.4983], ["O", 0.2865, 0.9835, 0.6085], ["Al", 0.9085, 0.1045, 0.5865], ["O", 0.3684, 0.2496, 0.5769], ["Al", 0.8078, 0.0272, 0.4844], ["O", 0.3939, 0.5822, 0.7275], ["Al", 0.1751, 0.0589, 0.801], ["O", 0.9358, 0.5743, 0.8546], ["O", 0.97, 0.9615, 0.2611], ["Al", 0.9304, 0.7229, 0.8246], ["Al", 0.2105, 0.9052, 0.5462], ["O", 0.07, 0.5174, 0.7441], ["H", 0.1203, 0.5207, 0.1905], ["H", 0.3661, 0.8886, 0.2398], ["H", 0.4346, 0.0779, 0.2623], ["H", 0.6519, 0.9076, 0.2359], ["H", 0.6828, 0.404, 0.8634], ["H", 0.1853, 0.271, 0.8321], ["H", 0.5754, 0.7424, 0.924], ["H", 0.9581, 0.5637, 0.8915]]}, "structure_after_r2scan": {"lattice_angstrom": [[10.97, 0.0, 0.0], [-5.485, 9.5, 0.0], [0.0, 0.0, 24.683]], "sites_fractional": [["W", 0.1296, 0.5844, 0.056], ["S", 0.7951, 0.25, 0.9934], ["S", 0.7969, 0.252, 0.1211], ["W", 0.296, 0.9181, 0.0568], ["S", 0.9625, 0.5844, 0.993], ["S", 0.9626, 0.5843, 0.1198], ["W", 0.1293, 0.0843, 0.0571], ["S", 0.7962, 0.7517, 0.9939], ["S", 0.7974, 0.7509, 0.1214], ["W", 0.2965, 0.4168, 0.0568], ["S", 0.9622, 0.0832, 0.9934], ["S", 0.9634, 0.085, 0.1211], ["W", 0.4625, 0.7506, 0.0577], ["S", 0.1292, 0.4163, 0.9929], ["S", 0.1297, 0.4166, 0.1189], ["W", 0.4624, 0.2507, 0.0569], ["S", 0.1296, 0.9181, 0.9932], ["S", 0.1294, 0.9178, 0.1208], ["W", 0.6302, 0.5846, 0.0575], ["S", 0.2958, 0.2502, 0.9931], ["S", 0.2961, 0.2507, 0.1207], ["W", 0.7972, 0.9179, 0.0579], ["S", 0.4631, 0.5839, 0.9942], ["S", 0.4625, 0.5833, 0.1211], ["W", 0.6292, 0.0856, 0.0579], ["S", 0.2976, 0.7518, 0.9932], ["S", 0.295, 0.7507, 0.1203], ["W", 0.7961, 0.4172, 0.0567], ["S", 0.4633, 0.0846, 0.9934], ["S", 0.4614, 0.0846, 0.1208], ["W", 0.9631, 0.7516, 0.057], ["S", 0.6295, 0.4181, 0.9933], ["S", 0.6297, 0.417, 0.1207], ["W", 0.9618, 0.2498, 0.0568], ["S", 0.6304, 0.9196, 0.9953], ["S", 0.6295, 0.9181, 0.1215], ["O", 0.0869, 0.2811, 0.595], ["O", 0.8133, 0.8221, 0.5914], ["O", 0.7796, 0.7243, 0.849], ["Al", 0.3944, 0.4361, 0.7001], ["Al", 0.5954, 0.7098, 0.4945], ["O", 0.5287, 0.0913, 0.2475], ["Al", 0.8949, 0.8705, 0.6543], ["O", 0.2909, 0.5027, 0.5422], ["O", 0.2219, 0.771, 0.5208], ["Al", 0.4461, 0.9119, 0.6761], ["O", 0.0653, 0.3602, 0.4102], ["Al", 0.5695, 0.7698, 0.7245], ["O", 0.4645, 0.4577, 0.8468], ["O", 0.4945, 0.267, 0.3778], ["Al", 0.3321, 0.4135, 0.3288], ["O", 0.9899, 0.0593, 0.647], ["O", 0.9686, 0.8129, 0.3487], ["Hf", 0.0592, 0.691, 0.7004], ["O", 0.918, 0.646, 0.7605], ["O", 0.0406, 0.8552, 0.6741], ["O", 0.1821, 0.0865, 0.3995], ["O", 0.812, 0.5137, 0.5481], ["Al", 0.1246, 0.5154, 0.3636], ["O", 0.231, 0.6124, 0.4242], ["O", 0.1581, 0.6772, 0.3302], ["Al", 0.634, 0.9524, 0.4052], ["Al", 0.5703, 0.2989, 0.7021], ["Al", 0.6187, 0.2158, 0.3972], ["Al", 0.0541, 0.4213, 0.6065], ["O", 0.5428, 0.7151, 0.5622], ["O", 0.9326, 0.5717, 0.6472], ["Al", 0.0819, 0.8965, 0.3995], ["O", 0.8024, 0.1584, 0.5296], ["Al", 0.076, 0.398, 0.2682], ["O", 0.7625, 0.7512, 0.2846], ["O", 0.9165, 0.1569, 0.736], ["Al", 0.4665, 0.1762, 0.6114], ["O", 0.7122, 0.1788, 0.3469], ["O", 0.7017, 0.8546, 0.3636], ["Al", 0.176, 0.7206, 0.4531], ["O", 0.7181, 0.2928, 0.7328], ["O", 0.2087, 0.2627, 0.4991], ["O", 0.5364, 0.3881, 0.4745], ["O", 0.0199, 0.7369, 0.2376], ["O", 0.0326, 0.8081, 0.5575], ["O", 0.6184, 0.7576, 0.7907], ["O", 0.1143, 0.1954, 0.82], ["Al", 0.1427, 0.6992, 0.2596], ["Al", 0.5841, 0.6278, 0.8418], ["O", 0.6549, 0.8835, 0.4714], ["Al", 0.07, 0.1649, 0.7045], ["O", 0.2806, 0.0661, 0.5009], ["Al", 0.0111, 0.6374, 0.5384], ["Al", 0.8022, 0.4304, 0.6103], ["O", 0.1553, 0.0764, 0.7301], ["O", 0.4715, 0.5827, 0.4512], ["Al", 0.9429, 0.1817, 0.8091], ["Al", 0.6771, 0.6814, 0.3469], ["Hf", 0.2525, 0.4501, 0.4583], ["Al", 0.6011, 0.0456, 0.3002], ["O", 0.3244, 0.8192, 0.2594], ["Al", 0.7378, 0.867, 0.8428], ["O", 0.7489, 0.0181, 0.6219], ["O", 0.1985, 0.5574, 0.6449], ["O", 0.7127, 0.7925, 0.6822], ["Hf", 0.741, 0.1353, 0.6847], ["O", 0.4953, 0.9185, 0.3525], ["O", 0.872, 0.3092, 0.6335], ["Al", 0.5082, 0.4504, 0.4083], ["O", 0.6708, 0.3835, 0.8264], ["Al", 0.6572, 0.8264, 0.6141], ["O", 0.5752, 0.0705, 0.4431], ["O", 0.9333, 0.3288, 0.8254], ["Al", 0.9452, 0.8042, 0.2787], ["O", 0.3181, 0.3663, 0.399], ["O", 0.5091, 0.5311, 0.3369], ["O", 0.275, 0.8648, 0.7006], ["Al", 0.4888, 0.3388, 0.8101], ["O", 0.9481, 0.1224, 0.3272], ["O", 0.3594, 0.1688, 0.8143], ["Al", 0.2682, 0.3405, 0.5712], ["O", 0.969, 0.3895, 0.3231], ["O", 0.309, 0.0115, 0.3197], ["Hf", 0.8736, 0.4387, 0.7869], ["O", 0.7386, 0.3306, 0.449], ["O", 0.2621, 0.2391, 0.3028], ["Hf", 0.7668, 0.5278, 0.4681], ["O", 0.2037, 0.3452, 0.7135], ["O", 0.1018, 0.5389, 0.2258], ["O", 0.7063, 0.9851, 0.2662], ["Al", 0.2314, 0.0047, 0.6786], ["O", 0.2201, 0.8559, 0.4078], ["Al", 0.9115, 0.2344, 0.3687], ["O", 0.0779, 0.2683, 0.232], ["O", 0.5851, 0.943, 0.7237], ["Al", 0.0817, 0.1511, 0.2774], ["Al", 0.2134, 0.5144, 0.7132], ["O", 0.8327, 0.0388, 0.8456], ["Al", 0.4319, 0.2382, 0.5131], ["O", 0.5157, 0.405, 0.7393], ["Al", 0.3085, 0.8598, 0.3418], ["O", 0.7002, 0.5744, 0.3984], ["O", 0.0711, 0.905, 0.8236], ["O", 0.5849, 0.761, 0.8863], ["Al", 0.3776, 0.6147, 0.6004], ["O", 0.4709, 0.7778, 0.6447], ["O", 0.0344, 0.4981, 0.5517], ["O", 0.8233, 0.0999, 0.4192], ["O", 0.5498, 0.1881, 0.5435], ["O", 0.227, 0.4812, 0.3126], ["Al", 0.15, 0.0953, 0.4692], ["O", 0.9379, 0.0292, 0.528], ["Al", 0.9056, 0.8442, 0.527], ["Al", 0.3199, 0.1546, 0.3516], ["O", 0.3858, 0.4681, 0.6312], ["Al", 0.8218, 0.9407, 0.305], ["O", 0.5517, 0.0847, 0.6501], ["O", 0.6305, 0.3504, 0.6361], ["O", 0.3956, 0.1765, 0.6815], ["O", 0.9858, 0.6336, 0.4642], ["O", 0.0127, 0.9137, 0.4635], ["O", 0.7529, 0.7014, 0.4964], ["Al", 0.6737, 0.186, 0.4984], ["O", 0.2941, 0.9985, 0.6085], ["Al", 0.918, 0.1189, 0.5864], ["O", 0.3772, 0.2644, 0.5768], ["Al", 0.8174, 0.0429, 0.484], ["O", 0.401, 0.5965, 0.7274], ["Al", 0.1824, 0.0731, 0.8013], ["O", 0.9446, 0.5891, 0.854], ["O", 0.98, 0.9748, 0.2604], ["Al", 0.9366, 0.7361, 0.8242], ["Al", 0.2192, 0.9195, 0.5463], ["O", 0.0773, 0.5311, 0.7437], ["H", 0.1356, 0.5371, 0.1899], ["H", 0.3759, 0.9066, 0.2393], ["H", 0.4499, 0.1001, 0.2604], ["H", 0.6793, 0.9506, 0.2298], ["H", 0.6878, 0.4078, 0.8644], ["H", 0.1908, 0.2841, 0.8329], ["H", 0.584, 0.7605, 0.9253], ["H", 0.9619, 0.5741, 0.891]]}, "definitions": "The barrier for holes is the channel's valence edge less the insulator's, and that for electrons is the insulator's conduction edge less the channel's. By our own rule, the glass's valence edge passes over one filled level for every 20 anions, which in oxides usually puts it 0.2 to 0.7 eV under the highest, and with nitrogen can put it further. Its conduction edge passes over up to as many empty levels that are spread over fewer than ten atoms.", "run_times": ["r²SCAN and HSE06 on the channel in our DFT code, 2 runs (3 to 12 atoms): 22 to 28 s each on 16 vCPUs (AMD EPYC, Intel Xeon).", "melt, quench and vibrations of the glass with PET-MAD, 6 runs (120 atoms): 1,011 to 3,952 s each on 4 vCPUs (AMD EPYC, Intel Xeon).", "r²SCAN relaxation of the glass in our DFT code, 6 runs (120 atoms): 106 to 282 s each on 16 vCPUs (AMD EPYC, Intel Xeon).", "levels of the glass in our DFT code, once with HSE06 and twice with dielectric-dependent PBE0, 6 runs (120 atoms): 231 to 403 s each on 16 vCPUs (AMD EPYC, Intel Xeon).", "melt and quench of the film with PET-MAD, 16 runs (142 atoms): 1,057 to 2,315 s each on 4 vCPUs (AMD EPYC, Intel Xeon).", "relaxation of the sheet on the film with PET-MAD and D3, 16 runs (178 atoms): 296 to 749 s each on 4 vCPUs (AMD EPYC, Intel Xeon).", "r²SCAN+rVV10 relaxation of the stack in our DFT code, 16 runs (178 atoms): 71 to 181 s each on 16 vCPUs (AMD EPYC, Intel Xeon)."]}